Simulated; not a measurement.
{"material": "amorphous Hf₄₀Si₃₂Al₂₈ oxide", "family": "amorphous high-κ oxides", "design": {"base": "Hf", "second": "Al", "second_percent": 28, "third": "Si", "third_percent": 32, "fourth": null, "fourth_percent": 0, "nitrogen": 0}, "nominal_atomic_percent": {"Al": 9.79, "Hf": 13.99, "O": 65.03, "Si": 11.19}, "method": "One cell of this glass, which learned potentials quenched from the melt and DFT then relaxed. One cell's values scatter about the glass's. Springs kept the hot anions from pairing. So fast a quench leaves more disorder than a real glass has, and the composition may really crystallise or unmix. VASP then calculated the cells in r²SCAN+rVV10 at one k-point, without spin. A cell counts as relaxed if no force is over 0.15 eV/Å. A learned potential proposes how the ions follow a strain or a field, and directions in which it slides are pinned. That can leave one cell's modulus a fifth too high. The moduli are Voigt's averages, an upper bound. Neighbours are counted within 1.32 times the cation's usual distance to its three nearest anions, and their means are over the cations. The mean bond length averages each kind of bond's median. The formation energy is from the elements' crystals and molecules, whose runs had their own cutoff and k-meshes, with no correction. The electrons' responses are plain r²SCAN's. The spectrum is of independent electrons on a finer mesh, with the empty bands raised by HSE06's shift. Tauc's line is fitted where α is 30,000 to 200,000 per cm, and no gap is given where it ends well below the cells' lowest transitions. The index is at 633 nm, from ε∞ in a finite field, with that spectrum's dispersion.", "check_against_measurements": {"summary": "Against measurements on dense films and bulk glasses of oxides and oxynitrides, this method's mean error, and its root-mean-square error in a change, were: density 1% low and 5% (45 cases); Young's modulus 18% low and 21% (29 cases); index 1% high and 3% (34 cases); dielectric constant κ 3% low and 37% (76 cases); Tauc gap 13% low and 23% (31 cases, and 1 with no value). Over amorphous materials of all sorts, they were 1% high and 2% for 50 bond lengths, and 1% high and 13% for 53 coordination numbers. No formation energy or thermal conductivity was compared.", "properties": {"density": {"bar": "met", "least_change_taken_as_resolved": "12%"}, "Young's modulus": {"bar": "missed, with an error in a change of 21% (23% among films), against a bar of 11% and 64% for predicting no change", "least_change_taken_as_resolved": "26%"}, "refractive index": {"bar": "missed, with an error in a change of 4.1% among films, against a bar of 3.5% and 19% for predicting no change", "least_change_taken_as_resolved": "7%"}, "dielectric constant κ": {"bar": "missed, with an error in a change of 37% (45% among films), against a bar of 15% and 90% for predicting no change", "least_change_taken_as_resolved": "57%"}, "Tauc gap": {"bar": "missed, with an error in a change of 23%, against a bar of 9% and 39% for predicting no change", "least_change_taken_as_resolved": "26%"}, "mean bond length": {"bar": "missed, with an error in a change of 2.7% among films, against a bar of 2% and 22% for predicting no change", "least_change_taken_as_resolved": "4%"}, "mean coordination number": {"bar": "missed, with an error in a change of 13% (15% among films), against a bar of 10% and 69% for predicting no change", "least_change_taken_as_resolved": "17%"}}}, "atoms_in_the_cell": {"Al": 10, "Hf": 14, "O": 65, "Si": 11}, "density_g_per_cm3": 5.577, "youngs_modulus_gpa": 115.185, "mean_coordination": 5.029, "mean_bond_length_angstrom": 1.912, "formation_energy_ev_per_atom": -3.299, "static_dielectric_constant": 11.04, "refractive_index": 1.802, "tauc_gap_ev": 5.928, "bulk_modulus_gpa": 86.379, "shear_modulus_gpa": 45.073, "electronic_dielectric_constant": 3.181, "hse06_gap_between_levels_at_gamma_ev": 5.862, "failures": [], "structure_from_the_learned_potential": {"cubic_cell_side_angstrom": 10.713, "positions_angstrom": {"Al": [[1.713, 7.432, 7.349], [5.683, 8.795, 2.591], [8.708, 0.994, 0.06], [4.39, 6.059, 1.344], [4.597, 2.578, 0.758], [5.977, 1.39, 8.982], [9.881, 2.69, 9.247], [9.391, 4.423, 0.445], [10.627, 6.555, 2.015], [7.61, 6.313, 7.189]], "Hf": [[9.211, 9.244, 2.526], [1.501, 1.981, 5.312], [8.513, 5.482, 3.891], [7.405, 8.648, 5.34], [4.575, 0.642, 4.745], [1.906, 5.016, 10.26], [7.226, 9.34, 8.9], [0.348, 8.026, 4.796], [5.121, 3.919, 5.396], [10.609, 4.809, 7.442], [10.538, 10.293, 7.976], [3.945, 7.584, 4.51], [1.793, 5.244, 4.788], [10.108, 7.297, 9.755]], "O": [[8.502, 5.857, 10.529], [9.402, 4.061, 4.843], [9.659, 7.162, 3.443], [0.988, 6.286, 8.519], [3.715, 2.495, 5.545], [2.496, 10.505, 8.647], [2.895, 10.276, 1.787], [9.188, 9.001, 9.132], [3.621, 9.128, 10.481], [8.262, 2.605, 3.017], [3.798, 10.56, 6.347], [4.631, 7.342, 2.579], [5.321, 10.374, 8.479], [8.859, 2.773, 0.052], [7.302, 8.614, 3.207], [10.639, 1.816, 4.112], [4.688, 9.608, 3.82], [5.569, 9.856, 1.282], [3.441, 2.191, 1.999], [4.523, 4.196, 7.666], [0.144, 6.161, 5.766], [1.27, 6.461, 3.275], [8.465, 10.531, 7.267], [9.727, 7.972, 1.073], [6.721, 4.64, 6.753], [0.459, 9.727, 2.945], [1.174, 3.834, 6.102], [8.001, 6.608, 5.449], [0.583, 6.307, 0.401], [2.273, 8.808, 4.161], [6.569, 10.576, 5.455], [3.797, 4.674, 2.207], [4.031, 1.781, 8.231], [3.08, 8.018, 8.211], [2.005, 3.778, 8.492], [6.491, 1.716, 7.247], [4.586, 1.003, 10.644], [3.802, 3.57, 10.185], [0.692, 0.883, 6.762], [6.285, 3.14, 9.314], [0.526, 8.671, 6.799], [9.501, 3.215, 7.669], [2.433, 6.995, 5.81], [0.907, 8.833, 9.522], [5.609, 7.719, 5.367], [5.79, 2.279, 4.137], [6.642, 4.53, 3.74], [7.335, 0.538, 9.773], [8.789, 0.077, 1.484], [10.097, 0.952, 9.502], [7.192, 8.067, 7.351], [6.889, 7.935, 10.219], [1.514, 3.852, 1.119], [3.306, 6.265, 0.014], [6.037, 5.775, 0.813], [9.339, 9.191, 4.783], [3.94, 5.354, 4.826], [6.138, 2.872, 1.512], [8.401, 1.739, 5.442], [1.922, 3.534, 3.706], [6.511, 5.77, 8.853], [2.506, 0.633, 4.081], [9.546, 5.047, 2.085], [9.167, 6.195, 8.015], [10.561, 4.256, 9.762]], "Si": [[2.626, 3.549, 2.248], [6.695, 3.033, 2.975], [4.154, 10.323, 0.72], [3.877, 0.167, 7.891], [2.524, 8.994, 9.339], [9.236, 2.511, 4.336], [6.952, 6.34, 10.381], [3.502, 3.266, 8.619], [2.038, 10.079, 3.137], [7.523, 0.848, 6.397], [6.091, 4.299, 8.247]]}}, "structure_relaxed_by_dft": {"cubic_cell_side_angstrom": 10.703, "positions_angstrom": {"Al": [[1.723, 7.414, 7.347], [5.679, 8.789, 2.589], [8.701, 1.014, 0.092], [4.358, 6.065, 1.325], [4.601, 2.612, 0.743], [5.962, 1.383, 9.009], [9.843, 2.677, 9.225], [9.453, 4.444, 0.45], [10.606, 6.565, 2.024], [7.604, 6.319, 7.19]], "Hf": [[9.203, 9.232, 2.537], [1.508, 1.978, 5.311], [8.511, 5.495, 3.9], [7.402, 8.65, 5.347], [4.579, 0.642, 4.736], [1.898, 4.993, 10.235], [7.224, 9.339, 8.904], [0.354, 8.038, 4.805], [5.117, 3.919, 5.381], [10.598, 4.789, 7.434], [10.537, 10.281, 7.982], [3.941, 7.562, 4.501], [1.778, 5.24, 4.774], [10.093, 7.283, 9.74]], "O": [[8.496, 5.842, 10.524], [9.401, 4.065, 4.847], [9.653, 7.18, 3.451], [0.993, 6.277, 8.516], [3.713, 2.49, 5.54], [2.487, 10.475, 8.651], [2.893, 10.273, 1.776], [9.189, 8.988, 9.123], [3.656, 9.129, 10.473], [8.258, 2.6, 3.018], [3.783, 10.548, 6.336], [4.629, 7.333, 2.561], [5.317, 10.363, 8.474], [8.876, 2.791, 0.07], [7.295, 8.592, 3.213], [10.632, 1.809, 4.116], [4.684, 9.596, 3.816], [5.581, 9.879, 1.297], [3.451, 2.179, 1.985], [4.531, 4.183, 7.637], [0.141, 6.162, 5.756], [1.272, 6.464, 3.258], [8.459, 10.521, 7.265], [9.741, 7.972, 1.075], [6.732, 4.628, 6.732], [0.464, 9.714, 2.952], [1.167, 3.826, 6.086], [8.007, 6.617, 5.459], [0.503, 6.202, 0.406], [2.28, 8.797, 4.161], [6.555, 10.577, 5.463], [3.77, 4.659, 2.158], [4.004, 1.771, 8.219], [3.091, 8.001, 8.209], [2.002, 3.79, 8.445], [6.479, 1.725, 7.266], [4.606, 1.029, 10.617], [3.78, 3.584, 10.159], [0.69, 0.887, 6.764], [6.259, 3.141, 9.325], [0.538, 8.662, 6.812], [9.464, 3.202, 7.642], [2.432, 6.974, 5.808], [0.922, 8.792, 9.553], [5.607, 7.709, 5.355], [5.779, 2.282, 4.123], [6.643, 4.538, 3.738], [7.341, 0.545, 9.775], [8.768, 0.08, 1.506], [10.081, 0.948, 9.503], [7.182, 8.069, 7.355], [6.895, 7.92, 10.213], [1.488, 3.8, 1.093], [3.25, 6.297, 0.015], [5.994, 5.755, 0.78], [9.331, 9.198, 4.792], [3.928, 5.338, 4.795], [6.137, 2.883, 1.506], [8.382, 1.743, 5.437], [1.913, 3.527, 3.693], [6.522, 5.758, 8.827], [2.507, 0.631, 4.078], [9.519, 5.055, 2.108], [9.165, 6.199, 8.012], [10.556, 4.239, 9.695]], "Si": [[2.606, 3.523, 2.231], [6.695, 3.04, 2.969], [4.166, 10.338, 0.719], [3.867, 0.154, 7.884], [2.536, 8.962, 9.355], [9.231, 2.513, 4.339], [6.946, 6.319, 10.366], [3.495, 3.263, 8.585], [2.045, 10.069, 3.134], [7.513, 0.859, 6.406], [6.1, 4.28, 8.227]]}}, "run_times": ["melt and quench on the learned potential PET-MAD-S 1.6 (with VASP's single points, to correct its pressure), 6 runs (100 to 103 atoms): 4,549 to 9,220 s each on 4 vCPUs (AMD EPYC, Intel Xeon).", "r²SCAN+rVV10 relaxation in VASP, 6 runs (100 to 103 atoms): 298 to 1,050 s each on 16 vCPUs (AMD EPYC).", "r²SCAN response to a field in VASP, 4 runs (100 to 103 atoms): 783 to 1,517 s each on 16 vCPUs (AMD EPYC, Intel Xeon).", "r²SCAN+rVV10 force constants in VASP, 4 runs (100 to 103 atoms): 601 to 991 s each on 16 vCPUs (AMD EPYC, Intel Xeon).", "r²SCAN+rVV10 elastic constants in VASP, with no result, 2 runs: 700 to 902 s each on 16 vCPUs (AMD EPYC).", "HSE06 levels in VASP, 4 runs (100 to 103 atoms): 121 to 211 s each on 16 vCPUs (AMD EPYC).", "r²SCAN optical spectrum in VASP, 4 runs (100 to 103 atoms): 431 to 1,053 s each on 16 vCPUs (AMD EPYC, Intel Xeon).", "r²SCAN+rVV10 elastic constants in VASP, 4 runs (100 to 103 atoms): 671 to 1,084 s each on 16 vCPUs (AMD EPYC, Intel Xeon)."]}